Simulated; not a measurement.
{"formula": "YZr3", "space_group": "P-6m2", "property": "Bader charges", "method": {"name": "r²SCAN, with Bader's analysis of the density", "program": "our DFT code", "known_error": "In our tests on over 100 crystals, our DFT code's and VASP's mean charges of an element differed by 0.01 e in the median, and by about 0.3 e at most, in perchlorates, where our DFT code's match a calculation with all the electrons."}, "notes": ["Sites are numbered by element in the order of the structure's list, and are given only where an element's atoms differ by 0.05 e or more.", "A Bader charge is not an oxidation state: in a salt it's usually smaller, and in an alloy it also counts how the atoms share the space.", "Our own script averages the atoms' charges, and gives any maximum of the density on a bond between two like atoms of a non-metal or metalloid to those atoms.", "Electrons between the atoms, as in an electride, count as an atom's unless the density has a maximum there."], "structure": {"cell": {"a": 3.331, "c": 10.581}, "sites": [["Y", "1a", 0, 0, 0], ["Zr", "1b", 0, 0, 0.5], ["Zr", "2h", "1/3", "2/3", 0.2638]], "relaxed_in": "r²SCAN", "starting_structure": "a calculated one from the Alexandria database"}, "values": {"mean_charges_e": {"Y": 0.72, "Zr": -0.16}, "charges_of_unlike_sites_e": {"Zr1": 0.19, "Zr2": -0.33}, "mean_basin_volumes_Å3": {"Y": 21.6, "Zr": 26.2}, "electrons_outside_the_atoms_per_formula_unit": null}, "ground_state": {"method": "r²SCAN", "program": "our DFT code", "energy_above_hull_meV_per_atom": 87, "magnetic_order": "antiferromagnetic", "kind_of_order_is_decided_in_this_method": false}, "notes_on_the_results": {"notes": ["The density has maxima away from the nuclei, whose electrons belong to no atom.", "Some maxima of the density away from the nuclei are so faint that a small change of the density could remove them, so we give no value for the electrons outside the atoms. Summed over a formula unit's atoms, the charges equal the number of those electrons, so the mean charges share that doubt.", "The remaining notes are on the crystal's structure and ground state.", "Another structure of this formula, one from OQMD in space group Pmmn, lies 10 meV per atom below the crystal.", "The magnetic order is undecided, since the lowest states are too close to rank with confidence. Each spin is spread over several atoms or lies between them. The spin density's absolute value adds up to 0.36 μB per formula unit, and the moments within atomic spheres, without their signs, to 0.13. The state that counts as parallel spins has a net moment of 0.30 μB per formula unit, though part of that state's own spin density is opposed, so that its absolute value adds up to 0.39. DFT often gives a metal weak moments that the real one lacks, so this one's may not be real."]}, "run_times": {"this_property": ["Our DFT code, r²SCAN single point with Bader charges (8 atoms, 1,400 k-points, spin-polarised): 18 min on 4 vCPUs (Intel Xeon)."]}}